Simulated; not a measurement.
{"formula": "CaCu2F9", "space_group": "P321", "property": "surface energy and band edges", "of": {"face": "(1 0 -1 0)", "termination": "half a plane of CaF, with F at 0.10 Å beneath it as cut"}, "method": {"name": "r²SCAN on a slab", "program": "dft"}, "notes": ["Those differ slightly, which adds to the error of any difference between the runs, and can by itself fail a check.", "The cut leaves half of one plane on each side, and a face that ends in a whole plane can have very different values.", "The cut breaks 8.3 Ca–F (2.23 to 2.28 Å) and 2.8 Cu–F (1.87 Å) bonds per nm², for the two new faces together.", "The slab is bare and stoichiometric. A learned potential (PET-OMat) chose its cut and starting positions, from which r²SCAN relaxed it, with its middle held.", "The remaining notes are on the crystal's structure and ground state.", "r²SCAN can choose the wrong magnetic order, or give one to a crystal that really has none."], "caution": "Some of these results are doubtful; see the notes after them.", "values": {"surface_energy_J_per_m2": null, "ionisation_energy_eV": null, "electron_affinity_eV": null}, "structure": {"cell": {"a": 4.911, "c": 7.19}, "sites": [["Ca", "1a", 0, 0, 0], ["Cu", "2d", "1/3", "2/3", 0.3521], ["F", "3f", 0.6365, 0, 0.5], ["F", "6g", 0.0352, 0.365, 0.2032]], "relaxed_in": "r²SCAN", "starting_structure": "a calculated one, made by putting other elements into a structure from the Materials Project or the Crystallography Open Database and relaxing it with the learned potential PET-OMat", "slab": {"atoms": 96, "thickness_A": 16.7, "surface_cell": {"a": 7.19, "b": 10.0, "gamma": 90.0}}}, "ground_state": {"method": "r²SCAN", "program": "dft", "energy_above_hull_meV_per_atom": 77, "magnetic_order": "antiferromagnetic"}, "notes_on_the_results": {"notes": ["More than 3.5 Å below the face, neighbouring atoms move 0.6 Å against each other as the slab relaxes, so it may no longer be a piece of this crystal. So its figures are unreliable, and none is given as a value.", "The remaining notes are on the crystal's structure and ground state.", "In its magnetic order, a distortion strains the crystal by up to 2.0% and shifts atoms by up to 0.06 Å, which is averaged out in the structure that is given.", "Without a U, the gap in r²SCAN of a compound with moments on an open d shell can be several times too narrow."], "on_the_method": {"known_error": "None applies, since it gives no value."}}, "run_times": {"this_property": ["The learned potential PET-OMat, first guess at the structure, which DFT may not use (24 atoms): 11 s on 4 vCPUs (AMD EPYC).", "The learned potential PET-OMat, screening and relaxations of candidate slabs, 4 runs: from 86 s (at most 96 atoms, 1 face) to 7.1 min (at most 200 atoms, 6 faces) on 16 vCPUs (Intel Xeon), summing to 18 min.", "r²SCAN relaxation in a fixed cell, 10 runs (spin-polarised, cell with vacuum): from 91 s (48 atoms, 15 k-points, 6 steps) to 33 min (120 atoms, 20 k-points, 11 steps) on 16 vCPUs, summing to 90 min.", "r²SCAN single point, 18 runs (spin-polarised): from 31 s (48 atoms, 8 k-points, cell with vacuum) to 28 min (120 atoms, 42 k-points, cell with vacuum) on 16 vCPUs, summing to 1.8 h.", "r²SCAN single point with band energies, 4 runs (spin-polarised): from 8 s (24 atoms, 45 k-points, bands at 1 k-point) to 40 min (120 atoms, 42 k-points, bands at 17 k-points, cell with vacuum) on 16 vCPUs, summing to 43 min.", "HSE06 single point with band energies, 2 runs (24 atoms, 45 k-points, bands at 3 k-points, spin-polarised): 1.9 to 2.4 min each on 16 vCPUs (Intel Xeon).", "PBEsol+U single point, 5 runs (24 atoms, 12 k-points, spin-polarised): 13 to 33 s each on 4 vCPUs (AMD EPYC), summing to 1.9 min.", "PBEsol+U search for the lowest filling of the orbitals (24 atoms, 12 k-points, spin-polarised, light settings): 81 s on 4 vCPUs (AMD EPYC).", "PBEsol+U single point (24 atoms, 12 k-points, spin-polarised): 19 s on 4 vCPUs (AMD EPYC).", "HSE06 single point with band energies (24 atoms, 45 k-points, bands at 7 k-points, spin-polarised): 3.3 min on 16 vCPUs (AMD EPYC).", "HSE06 single point (48 atoms, 8 k-points, spin-polarised, cell with vacuum): 3.6 min on 16 vCPUs (AMD EPYC).", "HSE06 single point, 2 runs (72 atoms, 9 k-points, spin-polarised, cell with vacuum): 16 to 36 min each on 32 vCPUs (Intel Xeon).", "Together these used 100 vCPU-hours.", "These runs were for 4 cuts of its faces together."]}}